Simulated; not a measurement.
{"formula": "NbCr2", "space_group": "Fd-3m", "property": "the elastic constants, and the bulk, shear and Young's moduli", "method": {"name": "small strains, starting from the crystal as relaxed in rev-vdW-DF2", "program": "VASP 6.6.1", "run_in": "rev-vdW-DF2", "as_run": ["VASP strained the relaxed crystal, in rev-vdW-DF2."], "in_general": "The cell is strained slightly along each independent direction, its atoms are relaxed, and the elastic constants are read from the stresses, in the ground state's own method and magnetic order. The moduli are Hill's means for a dense polycrystal at 0 K. They say how a perfect crystal gives at first, and nothing of when it yields or breaks. Our DFT code, VASP or ABINIT gives the forces and stresses, and our own scripts fit the constants to them. Outside our DFT code they also relax the atoms, and they correct VASP's stress for its cutoff."}, "notes": ["VASP strained the relaxed crystal, in rev-vdW-DF2."], "structure": {"origin_choice": 2, "cell": {"a": 6.906}, "sites": [["Nb", "8a", 0.125, 0.125, 0.125], ["Cr", "16d", 0.5, 0.5, 0.5]], "relaxed_in": "rev-vdW-DF2", "starting_structure": "a measured one from the Crystallography Open Database"}, "values": {"bulk_modulus_in_GPa": 236, "shear_modulus_in_GPa": 59, "Young's_modulus_in_GPa": 163}, "notes_on_the_results": {"notes": ["Elastic constants in GPa (atoms relaxed under strains of about 2%): C₁₁ = 304, C₁₂ = 202, C₄₄ = 64.7.", "A polycrystal, by Hill's mean: bulk modulus 236 GPa, shear modulus 58.8 GPa, Young's modulus 163 GPa, Poisson's ratio 0.38."]}, "run_times": {"this_calculation": ["The learned potential PET-OMat, finite-difference Hessian to precondition DFT's relaxation, 2 runs (6 atoms): 9 to 10 s each on 4 vCPUs (AMD EPYC).", "VASP, rev-vdW-DF2 relaxation in a fixed cell for the elastic constants, 2 runs (6 atoms, 14×14×14 k-mesh, 3 steps): 15 to 20 min each on 16 vCPUs.", "Together these used 9.2 vCPU-hours."]}}